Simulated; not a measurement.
{"formula": "ZrPdPt4", "space_group": "Cmcm", "property": "Bader charges", "method": {"name": "r²SCAN, with Bader's analysis of the density", "program": "our DFT code", "known_error": "In our tests on over 100 crystals, our DFT code's and VASP's mean charges of an element differed by 0.01 e in the median, and by about 0.3 e at most, in perchlorates, where our DFT code's match a calculation with all the electrons."}, "notes": ["Sites are numbered by element in the order of the structure's list, and are given only where an element's atoms differ by 0.05 e or more.", "A Bader charge is not an oxidation state: in a salt it's usually smaller, and in an alloy it also counts how the atoms share the space.", "Our own script averages the atoms' charges, and gives any maximum of the density on a bond between two like atoms of a non-metal or metalloid to those atoms.", "Electrons between the atoms, as in an electride, count as an atom's unless the density has a maximum there.", "The values leave out spin–orbit coupling."], "values": {"mean_charges_e": {"Zr": 1.94, "Pd": -0.12, "Pt": -0.46}, "charges_of_unlike_sites_e": {"Pt1": -0.36, "Pt2": -0.38, "Pt3": -0.54}, "mean_basin_volumes_Å3": {"Zr": 11.4, "Pd": 14.8, "Pt": 17.3}}, "structure": {"cell": {"a": 3.949, "b": 11.972, "c": 8.076}, "sites": [["Zr", "4c", 0, 0.1656, 0.25], ["Pd", "4c", 0, 0.8292, 0.25], ["Pt", "4a", 0, 0, 0], ["Pt", "4c", 0, 0.4974, 0.25], ["Pt", "8f", 0, 0.3348, 0.5003]], "relaxed_in": "r²SCAN", "starting_structure": "a calculated one from the Alexandria database"}, "ground_state": {"method": "r²SCAN", "program": "our DFT code", "energy_above_hull_meV_per_atom": 11, "magnetic_order": "none"}, "run_times": {"this_property": ["Our DFT code, r²SCAN single point with Bader charges (12 atoms, 432 k-points): 72 s on 4 vCPUs (Intel Xeon)."]}}